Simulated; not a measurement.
{"formula": "LiTlMg2Cl6", "space_group": "C2/c", "property": "electric field gradients and quadrupole couplings", "method": {"name": "r²SCAN+rVV10", "program": "dft", "known_error": "In our tests on 74 crystals, 83 quadrupole couplings of various elements lay typically 10% from the measured ones, and within 25% four times in five, though small ones can be far off."}, "notes": ["The gradients are for atoms at rest. Vzz is the tensor's principal value of largest size. A coupling is the size of eQVzz/h, for the isotope's tabulated quadrupole moment Q (Stone, IAEA, INDC(NDS)-0833, 2021). A site's number counts its element's sites in the structure's order.", "Spin–orbit coupling is left out, which can move the gradients at and beside Tl. In our tests it moved some heavy elements' by next to nothing, and Bi's in Bi₂Se₃ by over half.", "We haven't compared a gradient at Tl with measurement, so the known error doesn't cover it.", "The remaining notes are on the crystal's structure and ground state.", "Without spin–orbit coupling, the gap in r²SCAN+rVV10 of a halide of Tl or Pb is typically about 10% too narrow.", "With spin–orbit coupling a gap in r²SCAN+rVV10 is usually too narrow, so it needn't be nearer the real one than the gap without."], "caution": "Some of these results are doubtful; see the notes after them.", "structure": {"cell": {"a": 13.298, "b": 11.953, "c": 7.473, "beta": 112.43}, "sites": [["Li", "4e", 0, 0.179, 0.25], ["Tl", "4e", 0, 0.8416, 0.25], ["Mg", "8f", 0.189, 0.4325, 0.6914], ["Cl", "8f", 0.1227, 0.2707, 0.5177], ["Cl", "8f", 0.1214, 0.0586, 0.1707], ["Cl", "8f", 0.1331, 0.4199, 0.9605]], "relaxed_in": "r²SCAN+rVV10", "starting_structure": "a calculated one from the Alexandria database"}, "values": {"sites": {"Li": {"Vzz_1e21_V_per_m2": -0.054, "asymmetry": 0.63, "isotope": "7Li", "quadrupole_coupling_size_MHz": 0.052, "highest_NQR_line_MHz": 0.028}, "Tl": {"Vzz_1e21_V_per_m2": -8.57, "asymmetry": 0.64}, "Mg": {"Vzz_1e21_V_per_m2": 0.82, "asymmetry": 0.77, "isotope": "25Mg", "quadrupole_coupling_size_MHz": 3.96, "highest_NQR_line_MHz": 1.09}, "Cl1": {"Vzz_1e21_V_per_m2": 6.65, "asymmetry": 0.42, "Vzz_axis": "towards a neighbouring Mg", "isotope": "35Cl", "quadrupole_coupling_size_MHz": 13.1, "highest_NQR_line_MHz": 6.76}, "Cl2": {"Vzz_1e21_V_per_m2": 5.42, "asymmetry": 0.37, "Vzz_axis": "towards a neighbouring Mg", "isotope": "35Cl", "quadrupole_coupling_size_MHz": 10.7, "highest_NQR_line_MHz": 5.47}, "Cl3": {"Vzz_1e21_V_per_m2": 6.94, "asymmetry": 0.85, "Vzz_axis": "at 35° to its shortest bond (to Mg)", "isotope": "35Cl", "quadrupole_coupling_size_MHz": 13.7, "highest_NQR_line_MHz": 7.65}}}, "ground_state": {"method": "r²SCAN+rVV10", "program": "dft", "energy_above_hull_meV_per_atom": 111, "magnetic_order": "none"}, "notes_on_the_results": {"notes": ["By Löwdin's projections, Cl1's p orbital along the axis of Vzz holds 1.87 electrons, and the two across it 1.93 each on average; Cl2's p orbital along the axis of Vzz holds 1.86 electrons, and the two across it 1.91 each on average; Cl3's p orbital along the axis of Vzz holds 1.86 electrons, and the two across it 1.94 each on average. These counts move charge from anions to cations, so they compare only between sites with like neighbours, and to about 0.03 electron. In our tests an imbalance of under 0.2 electron followed the gradient poorly.", "Where the asymmetry is near 1, Vzz's sign and axis say little.", "The remaining notes are on the crystal's structure and ground state.", "The crystal's relaxation moved far from the starting structure."]}, "run_times": {"this_property": ["r²SCAN+rVV10 single point with electric field gradients (20 atoms, 75 k-points): 19 s on 16 vCPUs (Intel Xeon).", "r²SCAN+rVV10 single point (20 atoms, 75 k-points): 12 s on 16 vCPUs (AMD EPYC).", "Together these used 8.3 vCPU-minutes."]}}